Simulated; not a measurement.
{"formula": "La2AuGa3", "space_group": "Pmm2", "property": "electric field gradients and quadrupole couplings", "method": {"name": "r²SCAN", "program": "dft", "known_error": "These runs use's own PAW data, which differ from the ground state's."}, "notes": ["The gradients are for atoms at rest. Vzz is the tensor's principal value of largest size. A coupling is the size of eQVzz/h, for the isotope's tabulated quadrupole moment Q (Stone, IAEA, INDC(NDS)-0833, 2021). A site's number counts its element's sites in the structure's order.", "Spin–orbit coupling is left out, which can move the gradients at and beside Au. In our tests it moved some heavy elements' by next to nothing, and Bi's in Bi₂Se₃ by over half."], "caution": "Some of these results are doubtful; see the notes after them.", "values": {"sites": {"La1": {"Vzz_1e21_V_per_m2": -1.84, "asymmetry": 0.89, "isotope": "139La", "quadrupole_coupling_size_MHz": 9.17, "highest_NQR_line_MHz": 1.8}, "La2": {"Vzz_1e21_V_per_m2": 4.41, "asymmetry": 0.31, "isotope": "139La", "quadrupole_coupling_size_MHz": 21.9, "highest_NQR_line_MHz": 4.66}, "Au": {"Vzz_1e21_V_per_m2": 42.0, "asymmetry": 0.29, "Vzz_axis": "along a", "isotope": "197Au", "quadrupole_coupling_size_MHz": 556, "highest_NQR_line_MHz": 282}, "Ga1": {"Vzz_1e21_V_per_m2": -1.68, "asymmetry": 0.39, "isotope": "69Ga", "quadrupole_coupling_size_MHz": 6.96, "highest_NQR_line_MHz": 3.57}, "Ga2": {"Vzz_1e21_V_per_m2": 2.96, "asymmetry": 0.22, "isotope": "69Ga", "quadrupole_coupling_size_MHz": 12.2, "highest_NQR_line_MHz": 6.17}, "Ga3": {"Vzz_1e21_V_per_m2": 0.83, "asymmetry": 0.12, "isotope": "69Ga", "quadrupole_coupling_size_MHz": 3.43, "highest_NQR_line_MHz": 1.72}}}, "structure": {"cell": {"a": 4.339, "b": 4.344, "c": 7.713}, "sites": [["La", "1a", 0, 0, 0], ["La", "1b", 0, 0.5, 0.5044], ["Au", "1c", 0.5, 0, 0.3381], ["Ga", "1c", 0.5, 0, 0.6737], ["Ga", "1d", 0.5, 0.5, 0.1617], ["Ga", "1d", 0.5, 0.5, 0.8377]], "relaxed_in": "r²SCAN", "starting_structure": "a calculated one from the Alexandria database"}, "ground_state": {"method": "r²SCAN", "program": "dft", "energy_above_hull_meV_per_atom": 51, "magnetic_order": "none"}, "notes_on_the_results": {"notes": ["By Löwdin's projections in the DFT code, Au's d orbitals hold 9.55 electrons, and dxy + dx²−y² − (dxz + dyz)/2 − dz² is −0.05, with z along the axis of Vzz. These counts move charge from anions to cations, so they compare only between sites with like neighbours, and to about 0.03 electron. A positive imbalance makes Vzz more positive, but uneven p orbitals, which aren't counted, often outweigh it.", "The gradient at Au is less sure than the known error says. Those of linear gold(I) were 11 to 38% too small, and those of square-planar gold(III) up to 1.9 mm/s off, most of all where the measured one is near zero.", "At La1, La2, Ga1, Ga2 and Ga3, a coarser mesh of k-points may change the gradient by up to a quarter, or by 0.04 × 10²¹ V/m² where it is small.", "Where the asymmetry is near 1, Vzz's sign and axis say little."]}, "run_times": {"this_property": ["r²SCAN single point with electric field gradients (6 atoms, 2,688 k-points): 2.7 min on 4 vCPUs (Intel Xeon).", "r²SCAN single point with electric field gradients on a coarser k-mesh as a check (6 atoms, 1,320 k-points): 2.2 min on 4 vCPUs (Intel Xeon).", "r²SCAN single point (6 atoms, 630 k-points): 43 s on 4 vCPUs (AMD EPYC).", "Together these used 23 vCPU-minutes."]}}